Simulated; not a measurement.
{"series": "Ions by the loss of Me from SnHₙMe2, in the gas", "what_changes": "the number of H ligands, n", "about": "These values are gathered from the members' own records, and the series may have further members that aren't given here. A pair of members is compared in the methods that have both. The methods disagree on it if two put it in opposite orders, each by more than any stated margin, and it's otherwise too close to tell if one is within that margin. Signs are counted likewise. A percentage is null where the mean size is within the margin. Agreement between methods doesn't show that they're right.", "quantities": [{"quantity": "the threshold at 0 K of dissociative attachment, with the electron on what is lost, in eV", "methods_and_checks": ["A threshold is the least energy that an electron has to bring for the parts at rest, with no barrier or resonance calculated, and a negative one means that the step gives out energy. Single points in PySCF, in a triple-zeta basis with diffuse functions (quadruple zeta for CCSD(T)), on ωB97X-D3(BJ) structures, with a shared spin–orbit shift and, unless the value is vertical, zero-point energy. A member may never have been made. Each ion has the lowest form that any start reached. Other isomers weren't searched for, and may lie lower. Thresholds of attachment aren't checked against measurements."], "members": [{"member": "e⁻ + SnMe2 → SnMe + CH3⁻", "ωB97M-V": 2.31, "PBE0-D3(BJ)": 2.37, "r²SCAN-D4": 2.29, "B2GP-PLYP-D3(BJ)": 2.36, "CCSD(T)": 2.31}, {"member": "e⁻ + SnHMe2 → SnHMe + CH3⁻", "ωB97M-V": 1.67, "PBE0-D3(BJ)": 1.82, "r²SCAN-D4": 1.8, "B2GP-PLYP-D3(BJ)": 1.69, "CCSD(T)": 1.63}, {"member": "e⁻ + SnH2Me2 → SnH2Me + CH3⁻", "ωB97M-V": 2.9, "PBE0-D3(BJ)": 2.94, "r²SCAN-D4": 2.81, "B2GP-PLYP-D3(BJ)": 2.95, "CCSD(T)": 2.91}], "agreement": {"margin": 0.05, "all methods": {"on_each_member's_sign": {"agree": 3, "disagree": 0}, "on_each_pair's_order": {"agree": 3, "disagree": 0}}, "PBE0-D3(BJ) against ωB97M-V": {"on_each_member's_sign": {"agree": 3, "disagree": 0}, "on_each_pair's_order": {"agree": 3, "disagree": 0}, "mean_difference": 0.0833, "mean_absolute_difference_as_percent_of_the_mean_size": 3.6, "mean_absolute_difference_in_changes_between_members_as_percent_of_their_mean_size": 8.9}, "r²SCAN-D4 against ωB97M-V": {"on_each_member's_sign": {"agree": 3, "disagree": 0}, "on_each_pair's_order": {"agree": 3, "disagree": 0}, "mean_difference": 0.00667, "mean_absolute_difference_as_percent_of_the_mean_size": 3.5, "mean_absolute_difference_in_changes_between_members_as_percent_of_their_mean_size": 17.9}, "B2GP-PLYP-D3(BJ) against ωB97M-V": {"on_each_member's_sign": {"agree": 3, "disagree": 0}, "on_each_pair's_order": {"agree": 3, "disagree": 0}, "mean_difference": 0.04, "mean_absolute_difference_as_percent_of_the_mean_size": 1.7, "mean_absolute_difference_in_changes_between_members_as_percent_of_their_mean_size": 2.4}, "CCSD(T) against ωB97M-V": {"on_each_member's_sign": {"agree": 3, "disagree": 0}, "on_each_pair's_order": {"agree": 3, "disagree": 0}, "mean_difference": -0.01, "mean_absolute_difference_as_percent_of_the_mean_size": 0.7, "mean_absolute_difference_in_changes_between_members_as_percent_of_their_mean_size": 4.1}}}, {"quantity": "the threshold at 0 K of dissociative ionisation, in eV", "methods_and_checks": ["A threshold is the least energy that an electron has to bring for the parts at rest, with no barrier or resonance calculated, and a negative one means that the step gives out energy. Single points in PySCF, in a triple-zeta basis with diffuse functions (quadruple zeta for CCSD(T)), on ωB97X-D3(BJ) structures, with a shared spin–orbit shift and, unless the value is vertical, zero-point energy. A member may never have been made. Each ion has the lowest form that any start reached. Other isomers weren't searched for, and may lie lower. The check that follows covers only the members that are marked as within it. On 16 measured thresholds of dissociative ionisation (of halomethanes, three hydrides and three carbonyls), ωB97M-V is off by a mean of 0.25 eV (2.1%), which passes the limit of 3% that was set beforehand, as do its trends."], "members": [{"member": "e⁻ + SnMe2 → SnMe⁺ + CH3 + 2 e⁻", "ωB97M-V": 9.09, "PBE0-D3(BJ)": 9.08, "r²SCAN-D4": 9.03, "B2GP-PLYP-D3(BJ)": 9.04, "CCSD(T)": 9.14}, {"member": "e⁻ + SnHMe2 → SnHMe⁺ (rearranged) + CH3 + 2 e⁻", "note": "SnHMe⁺ has 1 stretched or broken Sn–H bond (2.51 Å) and 1 new C–H contact at a bonding distance (1.10 Å). So this value isn't comparable with an intact ion's.", "ωB97M-V": 8.85, "PBE0-D3(BJ)": 8.9, "r²SCAN-D4": 8.88, "B2GP-PLYP-D3(BJ)": 8.74, "CCSD(T)": 8.9}, {"member": "e⁻ + SnH2Me2 → SnH2Me⁺ + CH3 + 2 e⁻", "ωB97M-V": 10.02, "PBE0-D3(BJ)": 9.97, "r²SCAN-D4": 9.89, "B2GP-PLYP-D3(BJ)": 9.97, "CCSD(T)": 10.09}], "agreement": {"margin": 0.05, "all methods": {"on_each_member's_sign": {"agree": 3, "disagree": 0}, "on_each_pair's_order": {"agree": 3, "disagree": 0}}, "PBE0-D3(BJ) against ωB97M-V": {"on_each_member's_sign": {"agree": 3, "disagree": 0}, "on_each_pair's_order": {"agree": 3, "disagree": 0}, "mean_difference": -0.00333, "mean_absolute_difference_as_percent_of_the_mean_size": 0.4, "mean_absolute_difference_in_changes_between_members_as_percent_of_their_mean_size": 8.5}, "r²SCAN-D4 against ωB97M-V": {"on_each_member's_sign": {"agree": 3, "disagree": 0}, "on_each_pair's_order": {"agree": 3, "disagree": 0}, "mean_difference": -0.0533, "mean_absolute_difference_as_percent_of_the_mean_size": 0.8, "mean_absolute_difference_in_changes_between_members_as_percent_of_their_mean_size": 13.7}, "B2GP-PLYP-D3(BJ) against ωB97M-V": {"on_each_member's_sign": {"agree": 3, "disagree": 0}, "on_each_pair's_order": {"agree": 3, "disagree": 0}, "mean_difference": -0.07, "mean_absolute_difference_as_percent_of_the_mean_size": 0.8, "mean_absolute_difference_in_changes_between_members_as_percent_of_their_mean_size": 5.1}, "CCSD(T) against ωB97M-V": {"on_each_member's_sign": {"agree": 3, "disagree": 0}, "on_each_pair's_order": {"agree": 3, "disagree": 0}, "mean_difference": 0.0567, "mean_absolute_difference_as_percent_of_the_mean_size": 0.6, "mean_absolute_difference_in_changes_between_members_as_percent_of_their_mean_size": 1.7}}}, {"quantity": "the threshold at 0 K of dissociative attachment, with the electron on what remains, in eV", "methods_and_checks": ["A threshold is the least energy that an electron has to bring for the parts at rest, with no barrier or resonance calculated, and a negative one means that the step gives out energy. Single points in PySCF, in a triple-zeta basis with diffuse functions (quadruple zeta for CCSD(T)), on ωB97X-D3(BJ) structures, with a shared spin–orbit shift and, unless the value is vertical, zero-point energy. A member may never have been made. Each ion has the lowest form that any start reached. Other isomers weren't searched for, and may lie lower. Thresholds of attachment aren't checked against measurements."], "members": [{"member": "e⁻ + SnMe2 → SnMe⁻ + CH3", "ωB97M-V": 1.54, "PBE0-D3(BJ)": 1.36, "r²SCAN-D4": 1.12, "B2GP-PLYP-D3(BJ)": 1.47, "CCSD(T)": 1.44}, {"member": "e⁻ + SnHMe2 → SnHMe⁻ + CH3", "ωB97M-V": 0.81, "PBE0-D3(BJ)": 0.76, "r²SCAN-D4": 0.57, "B2GP-PLYP-D3(BJ)": 0.75, "CCSD(T)": 0.73}, {"member": "e⁻ + SnH2Me2 → SnH2Me⁻ + CH3", "ωB97M-V": 1.25, "PBE0-D3(BJ)": 1.21, "r²SCAN-D4": 1.0, "B2GP-PLYP-D3(BJ)": 1.22, "CCSD(T)": 1.22}], "agreement": {"margin": 0.05, "all methods": {"on_each_member's_sign": {"agree": 3, "disagree": 0}, "on_each_pair's_order": {"agree": 3, "disagree": 0}}, "PBE0-D3(BJ) against ωB97M-V": {"on_each_member's_sign": {"agree": 3, "disagree": 0}, "on_each_pair's_order": {"agree": 3, "disagree": 0}, "mean_difference": -0.09, "mean_absolute_difference_as_percent_of_the_mean_size": 7.5, "mean_absolute_difference_in_changes_between_members_as_percent_of_their_mean_size": 19.2}, "r²SCAN-D4 against ωB97M-V": {"on_each_member's_sign": {"agree": 3, "disagree": 0}, "on_each_pair's_order": {"agree": 3, "disagree": 0}, "mean_difference": -0.303, "mean_absolute_difference_as_percent_of_the_mean_size": 25.3, "mean_absolute_difference_in_changes_between_members_as_percent_of_their_mean_size": 24.7}, "B2GP-PLYP-D3(BJ) against ωB97M-V": {"on_each_member's_sign": {"agree": 3, "disagree": 0}, "on_each_pair's_order": {"agree": 3, "disagree": 0}, "mean_difference": -0.0533, "mean_absolute_difference_as_percent_of_the_mean_size": 4.4, "mean_absolute_difference_in_changes_between_members_as_percent_of_their_mean_size": 5.5}, "CCSD(T) against ωB97M-V": {"on_each_member's_sign": {"agree": 3, "disagree": 0}, "on_each_pair's_order": {"agree": 3, "disagree": 0}, "mean_difference": -0.07, "mean_absolute_difference_as_percent_of_the_mean_size": 5.8, "mean_absolute_difference_in_changes_between_members_as_percent_of_their_mean_size": 9.6}}}]}